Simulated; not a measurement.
{"formula": "Ba2MnPt3Sn4", "space_group": "P-4m2", "property": "magnetic moments under pressure", "method": {"name": "r²SCAN, from cells of slightly less and more volume with the shape and atoms relaxed, at 0 K", "program": "dft", "known_error": "In our tests of r²SCAN on three strongly magnetic metals, the net moment's fall with pressure was within 12% of the measured one in two of them, but three times too small in YFe₂, and in 29 crystals whose d ln m/d ln V was 1 or more, another meta-GGA found no magnetic order in half, and typically differed by a factor of two in the rest."}, "notes": ["The values leave out spin–orbit coupling.", "The remaining notes are on the crystal's structure and ground state.", "r²SCAN can give a metal moments that are too large, or that the real one lacks, and can choose the wrong order."], "caution": "Some of these results are doubtful; see the notes after them.", "structure": {"cell": {"a": 4.726, "c": 11.013}, "sites": [["Ba", "2g", 0, 0.5, 0.2487], ["Mn", "1a", 0, 0, 0], ["Pt", "1b", 0.5, 0.5, 0], ["Pt", "2g", 0, 0.5, 0.6215], ["Sn", "1c", 0.5, 0.5, 0.5], ["Sn", "1d", 0, 0, 0.5], ["Sn", "2g", 0, 0.5, 0.8713]], "relaxed_in": "r²SCAN", "starting_structure": "a calculated one from the Alexandria database"}, "values": {"log_moment_slope_with_log_volume": 0.35, "hydrostatic_bulk_modulus_GPa": 79.8}, "ground_state": {"method": "r²SCAN", "program": "dft", "energy_above_hull_meV_per_atom": 58, "magnetic_order": "ferromagnetic", "kind_of_order_is_decided_in_this_method": false}, "notes_on_the_results": {"notes": ["With 2% less and more volume (steps of 0.02 in ln V), and the shape and atoms relaxed, in the same magnetic order, the pressure changes by +1.68 and −1.51 GPa, which is a bulk modulus of 79.8 GPa. Each 1% of volume changes a by 0.36% and c by 0.29%.", "The integral of the spin density's size, which is 0.50 μB per atom, changes by −0.70% when squeezed and by +0.69% when stretched, so d ln m/d ln V is 0.35. The net moment changes by −0.015 and +0.012 μB per formula unit.", "Its elastic constants didn't settle whether the structure is mechanically stable, and these results are for it with its symmetry kept.", "The remaining notes are on the crystal's structure and ground state.", "The magnetic order is undecided, since the lowest states are too close to rank with confidence."]}, "run_times": {"this_property": ["r²SCAN relaxation in a fixed cell, 5 runs (10 atoms, 384 k-points, spin-polarised): from 13 s (1 step) to 71 s (3 steps) on 16 vCPUs, summing to 3.8 min."]}}